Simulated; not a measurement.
{"formula": "LaSe", "space_group": "Fm-3m", "property": "surface energy and work function", "of": {"face": "(1 0 0)", "termination": "LaSe, with LaSe at 3.04 Å beneath it as cut"}, "method": {"name": "r²SCAN+rVV10 on a slab", "program": "dft", "known_error": "In our r²SCAN tests, work functions were 0.2 eV too low on average and up to 0.7 (37 faces of 16 crystals), and five elements' mean surface energies within 21% of measurement; compounds' are untested."}, "notes": ["The surface stress is rough: in our test on one face of a metal, it went from 0.8 to 1.9 N/m with the mesh and the thickness.", "The cut breaks 10.8 La–Se (3.04 Å) bonds per nm², for the two new faces together.", "The slab is bare and stoichiometric. A learned potential (PET-OMat) chose its cut and starting positions, from which r²SCAN+rVV10 relaxed it. A reconstruction may have been missed, and no other thickness was tried."], "values": {"surface_energy_J_per_m2": 0.7, "work_function_eV": 2.41, "tensile_surface_stress_averaged_over_directions_N_per_m": 1.4, "outer_atoms_move_out_from_slab_middle_A": {"La": -0.18, "Se": 0.18}}, "structure": {"cell": {"a": 6.08}, "sites": [["La", "4a", 0, 0, 0], ["Se", "4b", 0.5, 0.5, 0.5]], "relaxed_in": "r²SCAN+rVV10", "starting_structure": "a measured one from the Crystallography Open Database", "slab": {"atoms": 10, "thickness_A": 15.2, "surface_cell": {"a": 4.3, "b": 4.3, "gamma": 90.0}}}, "ground_state": {"method": "r²SCAN+rVV10", "program": "dft", "energy_above_hull_meV_per_atom": 0, "magnetic_order": "none"}, "run_times": {"this_property": ["The learned potential PET-OMat, first guess at the structure, which DFT may not use (2 atoms): 10 s on 4 vCPUs (AMD EPYC).", "The learned potential PET-OMat, screening and relaxations of candidate slabs, 3 runs (at most 112 atoms): from 25 s (1 face) to 54 s (8 faces) on 16 vCPUs (AMD EPYC), summing to 1.8 min.", "r²SCAN+rVV10 relaxation in a fixed cell, 5 runs (cell with vacuum): from 12 s (10 atoms, 81 k-points, 4 steps) to 48 s (28 atoms, 30 k-points, 5 steps) on 16 vCPUs (AMD EPYC), summing to 2.0 min.", "r²SCAN+rVV10 single point, 7 runs: from 16 s (2 atoms, 3,211 k-points) to 65 s (4 atoms, 1,976 k-points) on 4 vCPUs (AMD EPYC), summing to 4.2 min.", "r²SCAN+rVV10 single point, 3 runs (cell with vacuum): from 18 s (14 atoms, 117 k-points) to 43 s (28 atoms, 63 k-points) on 16 vCPUs (AMD EPYC), summing to 89 s.", "Together these used 1.7 vCPU-hours.", "These runs were for 5 cuts of its faces together."]}}